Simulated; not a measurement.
{"formula": "ZnCN2", "space_group": "I-42d", "property": "vacancy", "of": {"defect": "N vacancy", "charge": 0}, "method": {"name": "r²SCAN supercell, relaxed in a fixed cell", "program": "dft", "known_error": "In 25 pure metals the vacancy's energy was 0.3 eV from the measured one on average and up to 1.1 eV off, and five vacancies other than O's in compounds with a gap were 0.2 to 1.1 eV too low; no alloy or metallic compound was checked, and of magnetic compounds only two oxides, whose O vacancies were 0.3 and 0.9 eV too high."}, "notes": ["It is in a supercell of 64 atoms that repeats every 10.3 Å.", "In the compound the chemical potential of N is at most its element's, and wherever it is lower, the vacancy costs less by as much.", "Only the neutral defect was calculated, though in a crystal with a gap a charged one may cost less.", "The remaining notes are on the crystal's structure and ground state.", "The gap in r²SCAN is typically 20 to 30% too narrow, by our tests."], "caution": "The crystal's structure or ground state is in some doubt; see the notes after the results.", "values": {"formation_energy_with_its_atom_put_in_its_element_eV": 3.17, "the_same_with_no_atom_moved_eV": 4.24, "element_as": "N₂ molecules", "change_of_net_moment_muB": 1.0}, "structure": {"cell": {"a": 8.785, "c": 5.412}, "sites": [["Zn", "8d", 0.0464, 0.25, 0.125], ["C", "8d", 0.5686, 0.25, 0.125], ["N", "16e", 0.0724, 0.6913, 0.4201]], "relaxed_in": "r²SCAN", "starting_structure": "a measured one from the Crystallography Open Database"}, "ground_state": {"method": "r²SCAN", "program": "dft", "energy_above_hull_meV_per_atom": 0, "magnetic_order": "none"}, "notes_on_the_results": {"notes": ["Relaxing moves the nearest atom, C, by 0.56 Å inwards. The distances that shorten by 0.4 Å or more, to under 3.6 Å, are 1 C–Zn from 2.75 to 2.12 Å, 1 C–Zn from 2.89 to 2.21 Å, 1 N–Zn from 3.72 to 3.05 Å, 1 N–Zn from 3.99 to 3.19 Å, 1 C–N from 4.04 to 3.52 Å and 1 C–N from 4.23 to 3.57 Å.", "The crystal's gap in r²SCAN is 3.86 eV, and the vacancy leaves 1.0 electrons in it, about 2.3 eV above the valence band, and 3.0 empty states in it, about 3.5 eV above the valence band.", "A learned potential (PET-OMat) gave DFT its first guess. It also pushed the atoms around this vacancy to look for other minima, and the lowest that it reached in that way led DFT to the form that counts. Such a search can miss a still lower one. From the undistorted crystal, DFT reached the same energy. Also relaxed: the same site from its first guess, 0.20 eV higher (its largest move is C's 0.60 Å, its tightest new contact is C–Zn at 2.20 Å and its highest filled level lies about 2.0 eV above the valence band).", "The remaining notes are on the crystal's structure and ground state.", "Learned potentials relaxed some other structures of this formula and put them higher, and DFT didn't calculate them, so one may still be lower."]}, "run_times": {"this_property": ["The learned potential PET-OMat, relaxations of a supercell with a vacancy (63 atoms, 1 defect position): 77 s on 16 vCPUs (Intel Xeon).", "r²SCAN relaxation in a fixed cell, 7 runs (2×2×2 k-mesh): from 2.0 min (64 atoms, 5 steps) to 13 min (63 atoms, 27 steps) on 16 vCPUs, summing to 48 min.", "r²SCAN single point, 9 runs (63 atoms, spin-polarised): from 48 s (2×2×2 k-mesh) to 3.2 min (3×3×3 k-mesh) on 16 vCPUs, summing to 13 min.", "r²SCAN single point, 2 runs (16 atoms): 10 s (108 k-points) and 11 s (32 k-points) on 4 vCPUs (AMD EPYC).", "Together these used 16 vCPU-hours.", "Its runs, timed or not, include those on the perfect crystal, but not any shared ones behind its element's energy."]}}